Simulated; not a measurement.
{"formula": "MnB2", "space_group": "P6/mmm", "property": "relaxed structure and ground state", "method": {"name": "revPBE+D3", "program": "dft", "in_general": "The crystal is relaxed with density functional theory in a plane-wave PAW code, using revPBE+D3, with spin. That is revPBE, a GGA functional, with the D3(BJ) correction for dispersion forces. DFT starts from a learned potential's guess (PET-MAD or PET-OMat) where that lies near the starting structure, and from the starting structure too where the guess goes far. A few collinear magnetic orders are tried wherever a moment survives, and the relaxation keeps the starting symmetry unless such an order lowers it. All this is at 0 K, for perfectly ordered crystals, without zero-point energy, spin–orbit coupling or a Hubbard U."}, "values": {"volume_Å3_per_atom": 7.38, "density_g_per_cm3": 5.74, "formation_energy_eV_per_atom": -0.39, "band_gap_eV": 0.0, "magnetic_order": "antiferromagnetic", "net_spin_moment_μB_per_formula_unit": 0.0, "largest_atomic_spin_moment_μB": 2.14}, "structure": {"cell": {"a": 2.974, "c": 2.889}, "sites": [["Mn", "1a", 0, 0, 0], ["B", "2d", "1/3", "2/3", 0.5]], "relaxed_in": "revPBE+D3", "starting_structure": "a measured one from the Crystallography Open Database", "before_relaxation": {"space_group": "P6/mmm", "cell": {"a": 3.007, "c": 3.037}, "sites": [["Mn", "1a", 0, 0, 0], ["B", "2d", "1/3", "2/3", 0.5]]}}, "measured": ["Measured at an unlisted temperature: a = 3.007 Å and c = 3.037 Å (Acta Chemica Scandinavica, 1960; COD 9015638). The relaxed volume is 7.0% smaller."], "notes_on_the_results": {"notes": ["Relaxed MnB₂: space group P6/mmm, 3 atoms in the primitive cell, 7.38 Å³ per atom, 5.74 g/cm³", "Neighbours: Mn has 12 B at 2.24 Å and 8 Mn (2 at 2.89 and 6 at 2.97 Å). B has 3 B at 1.72 Å and 6 Mn at 2.24 Å.", "Formation energy: −0.390 eV per atom, from antiferromagnetic γ-Mn (space group I4/mmm, not its usual form) and α-rhombohedral B (space group R-3m).", "Magnetism: antiferromagnetic, with no net moment. Spins are opposed in all of the Mn–Mn pairs at 2.89 Å and in none at 2.97 Å. The spins form alternating (001) layers, 2.9 Å apart. The moments within atomic spheres, whose radii are about 0.4 of each atom's shortest bond and so grow with it, are Mn ±2.14 μB.", "This is the lowest state found from 13 collinear starts. On the structure relaxed from parallel spins, rougher runs with fewer k-points give the states these energies in meV per Mn, by the share of Mn–Mn pairs that are opposed: this order (all at 2.88 Å, none at 2.96 Å and none at 5.12 Å), −49; half at 2.88 Å, none at 2.96 Å and none at 5.12 Å, −1.6; parallel (1.7 μB on Mn), 0; none at 2.88 Å, 1/3 at 2.96 Å and 2/3 at 5.12 Å (1.6 μB on Mn), +65. With each relaxed and with the full k-points, this state lies 54 meV per Mn below parallel spins. The list leaves out further states, from +156 up.", "Band gap (revPBE+D3): none, so it is a metal. Its electrons could fill whole bands, but these overlap the next by at least 0.93 eV. The density of states at the Fermi level, averaged over about 0.1 eV, is 0.15 per eV per atom."]}, "run_times": {"this_calculation": ["revPBE+D3 single point, 16 runs: from 1 s (3 atoms, 8×8×8 k-mesh, spin-polarised) to 19 s (6 atoms, 2,601 k-points, spin-polarised) on 4 vCPUs, summing to 1.7 min.", "revPBE+D3 relaxation, 2 runs (spin-polarised, 5 steps): 15 s (3 atoms, 1,911 k-points) and 16 s (6 atoms, 1,183 k-points) on 4 vCPUs.", "revPBE+D3 relaxation, 2 runs (spin-polarised): 14 s (6 atoms, 1,215 k-points, 7 steps) and 20 s (3 atoms, 11,132 k-points, 6 steps) on 16 vCPUs (AMD EPYC).", "revPBE+D3 single point with band energies (6 atoms, 2,601 k-points, bands at 372 k-points, spin-polarised): 30 s on 4 vCPUs (Intel Xeon).", "s-dftd3, D3 dispersion energies at several volumes (3 atoms): 1 s on 4 vCPUs (AMD EPYC).", "Together these used 20 vCPU-minutes."]}}